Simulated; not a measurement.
{"series": "on α-cristobalite SiO₂(101) with 4.9 single silanols per nm²: first MCl₄ binds at O–H and loses Cl as HCl; and in this step NH₃ replaces the grafted group's Cl with NH₂, releasing HCl", "what_changes": "the central atom M", "about": "These values are gathered from the members' own records, and the series may have further members that aren't given here. A pair of members is compared in the methods that have both. The methods disagree on it if two put it in opposite orders, each by more than any stated margin, and it's otherwise too close to tell if one is within that margin. Signs are counted likewise. A percentage is null where the mean size is within the margin. Agreement between methods doesn't show that they're right.", "quantities": [{"quantity": "the barrier from the lowest earlier minimum on the surface to the saddle, in eV", "methods_and_checks": [{"for": ["Hf", "Zr"], "about": "Plane-wave PAW DFT on slabs in the DFT code, with no zero-point terms. A learned potential proposed the structures, r²SCAN+rVV10 converged them, and any other method is a single point on those. This sort of step missed our check against measurements. Against 4 measured apparent activation energies, of silanes with silica's OH and of water with Al–CH₃, with zero-point terms added, r²SCAN+rVV10 was off by 0.27 eV on average (31% of their mean size), and too low in 2. On the same structures the error was 0.26 eV (30%) in HSE06-D3(BJ), 0.28 eV (33%) in rev-vdW-DF2, 0.48 eV (56%) in RPBE. Of 5 differences over 0.3 eV between those cases, r²SCAN+rVV10 had the right sign in 3, and was off by 0.45 eV (55%) on average. One reference was measured in supercritical CO₂, and one is our slope through two measured rates. No barrier of a metal precursor, or on a nitride, was checked. As a rough test of energies, one molecule's ligand exchanges in r²SCAN+rVV10 released this share of a whole cycle's measured heat, which includes the film's condensation: 72% for Al₂O₃. RPBE has no dispersion term, so can put a state that dispersion binds, as it does a large adsorbed molecule, far too high. The methods' agreement is therefore also counted without it."}, {"for": ["Si", "V"], "about": "Plane-wave PAW DFT on slabs in the DFT code, with no zero-point terms. A learned potential proposed the structures, r²SCAN+rVV10 converged them, and any other method is a single point on those. This sort of step missed our check against measurements. Against 4 measured apparent activation energies, of silanes with silica's OH and of water with Al–CH₃, with zero-point terms added, r²SCAN+rVV10 was off by 0.27 eV on average (31% of their mean size), and too low in 2. On the same structures the error was 0.26 eV (30%) in HSE06-D3(BJ), 0.28 eV (33%) in rev-vdW-DF2, 0.48 eV (56%) in RPBE. Of 5 differences over 0.3 eV between those cases, r²SCAN+rVV10 had the right sign in 3, and was off by 0.45 eV (55%) on average. One reference was measured in supercritical CO₂, and one is our slope through two measured rates. No barrier of a metal precursor, or on a nitride, was checked. As a rough test of energies, one molecule's ligand exchanges in r²SCAN+rVV10 released this share of a whole cycle's measured heat, which includes the film's condensation: 72% for Al₂O₃. RPBE has no dispersion term, so can put a state that dispersion binds, as it does a large adsorbed molecule, far too high. The methods' agreement is therefore also counted without it. A value “on a cluster” is a hybrid's on the slab, corrected to the named method on a cluster that is cut from it, and so isn't independent of that hybrid's."}], "members": [{"member": "Hf", "note": "Its own record lists a doubt. Its saddle is very loose, or another motion's.", "r²SCAN+rVV10": 1.9, "HSE06-D3(BJ)": 1.84, "rev-vdW-DF2": 1.77, "RPBE": 1.51, "ωB97M-V": 1.91}, {"member": "Si", "r²SCAN+rVV10": 0.58, "CCSD(T) on a cluster": 0.66, "HSE06-D3(BJ)": 0.6, "rev-vdW-DF2": 0.62, "RPBE": 0.67, "ωB97M-V": 0.64}, {"member": "V", "note": "Its own record lists a doubt.", "r²SCAN+rVV10": 1.69, "CCSD(T) on a cluster": 1.87, "HSE06-D3(BJ)": 1.77, "rev-vdW-DF2": 1.66, "RPBE": 1.8, "ωB97M-V on a cluster": 1.85}, {"member": "Zr", "r²SCAN+rVV10": 1.83, "HSE06-D3(BJ)": 1.84, "rev-vdW-DF2": 1.75, "RPBE": 1.69, "ωB97M-V": 1.95}], "agreement": {"margin": 0.03, "all methods but RPBE and CCSD(T) on a cluster and ωB97M-V on a cluster": {"on_each_member's_sign": {"agree": 4, "disagree": 0}, "on_each_pair's_order": {"agree": 5, "disagree": 1}}, "all methods": {"on_each_member's_sign": {"agree": 4, "disagree": 0}, "on_each_pair's_order": {"agree": 3, "disagree": 3}}, "HSE06-D3(BJ) against r²SCAN+rVV10": {"on_each_member's_sign": {"agree": 4, "disagree": 0}, "on_each_pair's_order": {"agree": 5, "disagree": 0, "too_close_to_tell": 1}, "mean_difference": 0.0125, "mean_absolute_difference_as_percent_of_the_mean_size": 2.8, "mean_absolute_difference_in_changes_between_members_as_percent_of_their_mean_size": 10.5}, "rev-vdW-DF2 against r²SCAN+rVV10": {"on_each_member's_sign": {"agree": 4, "disagree": 0}, "on_each_pair's_order": {"agree": 5, "disagree": 0, "too_close_to_tell": 1}, "mean_difference": -0.05, "mean_absolute_difference_as_percent_of_the_mean_size": 4.7, "mean_absolute_difference_in_changes_between_members_as_percent_of_their_mean_size": 13.7}, "ωB97M-V against r²SCAN+rVV10": {"on_each_member's_sign": {"agree": 3, "disagree": 0}, "on_each_pair's_order": {"agree": 2, "disagree": 1}, "mean_difference": 0.0633, "mean_absolute_difference_as_percent_of_the_mean_size": 4.4, "mean_absolute_difference_in_changes_between_members_as_percent_of_their_mean_size": 8.3}, "RPBE against r²SCAN+rVV10": {"on_each_member's_sign": {"agree": 4, "disagree": 0}, "on_each_pair's_order": {"agree": 3, "disagree": 3}, "mean_difference": -0.0825, "mean_absolute_difference_as_percent_of_the_mean_size": 12.2, "mean_absolute_difference_in_changes_between_members_as_percent_of_their_mean_size": 42.2}, "CCSD(T) on a cluster against r²SCAN+rVV10": {"on_each_member's_sign": {"agree": 2, "disagree": 0}, "on_each_pair's_order": {"agree": 1, "disagree": 0}, "mean_difference": 0.13, "mean_absolute_difference_as_percent_of_the_mean_size": 11.5, "mean_absolute_difference_in_changes_between_members_as_percent_of_their_mean_size": 9.0}}}, {"quantity": "the largest rise on the whole way from the reactants to the products, any desorption included, in eV", "methods_and_checks": [{"for": ["Hf", "Zr"], "about": "Plane-wave PAW DFT on slabs in the DFT code, with no zero-point terms. A learned potential proposed the structures, r²SCAN+rVV10 converged them, and any other method is a single point on those. This sort of step missed our check against measurements. Against 4 measured apparent activation energies, of silanes with silica's OH and of water with Al–CH₃, with zero-point terms added, r²SCAN+rVV10 was off by 0.27 eV on average (31% of their mean size), and too low in 2. On the same structures the error was 0.26 eV (30%) in HSE06-D3(BJ), 0.28 eV (33%) in rev-vdW-DF2, 0.48 eV (56%) in RPBE. Of 5 differences over 0.3 eV between those cases, r²SCAN+rVV10 had the right sign in 3, and was off by 0.45 eV (55%) on average. One reference was measured in supercritical CO₂, and one is our slope through two measured rates. No barrier of a metal precursor, or on a nitride, was checked. As a rough test of energies, one molecule's ligand exchanges in r²SCAN+rVV10 released this share of a whole cycle's measured heat, which includes the film's condensation: 72% for Al₂O₃. RPBE has no dispersion term, so can put a state that dispersion binds, as it does a large adsorbed molecule, far too high. The methods' agreement is therefore also counted without it."}, {"for": ["Si", "V"], "about": "Plane-wave PAW DFT on slabs in the DFT code, with no zero-point terms. A learned potential proposed the structures, r²SCAN+rVV10 converged them, and any other method is a single point on those. This sort of step missed our check against measurements. Against 4 measured apparent activation energies, of silanes with silica's OH and of water with Al–CH₃, with zero-point terms added, r²SCAN+rVV10 was off by 0.27 eV on average (31% of their mean size), and too low in 2. On the same structures the error was 0.26 eV (30%) in HSE06-D3(BJ), 0.28 eV (33%) in rev-vdW-DF2, 0.48 eV (56%) in RPBE. Of 5 differences over 0.3 eV between those cases, r²SCAN+rVV10 had the right sign in 3, and was off by 0.45 eV (55%) on average. One reference was measured in supercritical CO₂, and one is our slope through two measured rates. No barrier of a metal precursor, or on a nitride, was checked. As a rough test of energies, one molecule's ligand exchanges in r²SCAN+rVV10 released this share of a whole cycle's measured heat, which includes the film's condensation: 72% for Al₂O₃. RPBE has no dispersion term, so can put a state that dispersion binds, as it does a large adsorbed molecule, far too high. The methods' agreement is therefore also counted without it. A value “on a cluster” is a hybrid's on the slab, corrected to the named method on a cluster that is cut from it, and so isn't independent of that hybrid's."}], "members": [{"member": "Hf", "note": "Its own record lists a doubt.", "r²SCAN+rVV10": 2.15, "HSE06-D3(BJ)": 2.1, "rev-vdW-DF2": 1.99, "RPBE": 1.51, "ωB97M-V": 2.14}, {"member": "Si", "r²SCAN+rVV10": 0.78, "CCSD(T) on a cluster": 0.69, "HSE06-D3(BJ)": 0.76, "rev-vdW-DF2": 0.74, "RPBE": 0.67, "ωB97M-V": 0.72}, {"member": "V", "note": "Its own record lists a doubt.", "r²SCAN+rVV10": 1.93, "CCSD(T) on a cluster": 1.87, "HSE06-D3(BJ)": 1.86, "rev-vdW-DF2": 1.78, "RPBE": 1.8, "ωB97M-V on a cluster": 1.85}, {"member": "Zr", "r²SCAN+rVV10": 2.17, "HSE06-D3(BJ)": 2.13, "rev-vdW-DF2": 2.02, "RPBE": 1.69, "ωB97M-V": 2.12}], "agreement": {"margin": 0.03, "all methods but RPBE and CCSD(T) on a cluster and ωB97M-V on a cluster": {"on_each_member's_sign": {"agree": 4, "disagree": 0}, "on_each_pair's_order": {"agree": 5, "disagree": 0, "too_close_to_tell": 1}}, "all methods": {"on_each_member's_sign": {"agree": 4, "disagree": 0}, "on_each_pair's_order": {"agree": 3, "disagree": 2, "too_close_to_tell": 1}}, "HSE06-D3(BJ) against r²SCAN+rVV10": {"on_each_member's_sign": {"agree": 4, "disagree": 0}, "on_each_pair's_order": {"agree": 5, "disagree": 0, "too_close_to_tell": 1}, "mean_difference": -0.045, "mean_absolute_difference_as_percent_of_the_mean_size": 2.6, "mean_absolute_difference_in_changes_between_members_as_percent_of_their_mean_size": 3.6}, "rev-vdW-DF2 against r²SCAN+rVV10": {"on_each_member's_sign": {"agree": 4, "disagree": 0}, "on_each_pair's_order": {"agree": 5, "disagree": 0, "too_close_to_tell": 1}, "mean_difference": -0.125, "mean_absolute_difference_as_percent_of_the_mean_size": 7.1, "mean_absolute_difference_in_changes_between_members_as_percent_of_their_mean_size": 8.2}, "ωB97M-V against r²SCAN+rVV10": {"on_each_member's_sign": {"agree": 3, "disagree": 0}, "on_each_pair's_order": {"agree": 2, "disagree": 0, "too_close_to_tell": 1}, "mean_difference": -0.04, "mean_absolute_difference_as_percent_of_the_mean_size": 2.4, "mean_absolute_difference_in_changes_between_members_as_percent_of_their_mean_size": 3.6}, "RPBE against r²SCAN+rVV10": {"on_each_member's_sign": {"agree": 4, "disagree": 0}, "on_each_pair's_order": {"agree": 3, "disagree": 2, "too_close_to_tell": 1}, "mean_difference": -0.34, "mean_absolute_difference_as_percent_of_the_mean_size": 19.3, "mean_absolute_difference_in_changes_between_members_as_percent_of_their_mean_size": 44.2}, "CCSD(T) on a cluster against r²SCAN+rVV10": {"on_each_member's_sign": {"agree": 2, "disagree": 0}, "on_each_pair's_order": {"agree": 1, "disagree": 0}, "mean_difference": -0.075, "mean_absolute_difference_as_percent_of_the_mean_size": 5.5, "mean_absolute_difference_in_changes_between_members_as_percent_of_their_mean_size": 2.6}}}, {"quantity": "the saddle's energy from the gas, in eV", "methods_and_checks": [{"for": ["Hf", "Zr"], "about": "Plane-wave PAW DFT on slabs in the DFT code, with no zero-point terms. A learned potential proposed the structures, r²SCAN+rVV10 converged them, and any other method is a single point on those. This sort of step missed our check against measurements. Against 4 measured apparent activation energies, of silanes with silica's OH and of water with Al–CH₃, with zero-point terms added, r²SCAN+rVV10 was off by 0.27 eV on average (31% of their mean size), and too low in 2. On the same structures the error was 0.26 eV (30%) in HSE06-D3(BJ), 0.28 eV (33%) in rev-vdW-DF2, 0.48 eV (56%) in RPBE. Of 5 differences over 0.3 eV between those cases, r²SCAN+rVV10 had the right sign in 3, and was off by 0.45 eV (55%) on average. One reference was measured in supercritical CO₂, and one is our slope through two measured rates. No barrier of a metal precursor, or on a nitride, was checked. As a rough test of energies, one molecule's ligand exchanges in r²SCAN+rVV10 released this share of a whole cycle's measured heat, which includes the film's condensation: 72% for Al₂O₃. RPBE has no dispersion term, so can put a state that dispersion binds, as it does a large adsorbed molecule, far too high. The methods' agreement is therefore also counted without it."}, {"for": ["Si", "V"], "about": "Plane-wave PAW DFT on slabs in the DFT code, with no zero-point terms. A learned potential proposed the structures, r²SCAN+rVV10 converged them, and any other method is a single point on those. This sort of step missed our check against measurements. Against 4 measured apparent activation energies, of silanes with silica's OH and of water with Al–CH₃, with zero-point terms added, r²SCAN+rVV10 was off by 0.27 eV on average (31% of their mean size), and too low in 2. On the same structures the error was 0.26 eV (30%) in HSE06-D3(BJ), 0.28 eV (33%) in rev-vdW-DF2, 0.48 eV (56%) in RPBE. Of 5 differences over 0.3 eV between those cases, r²SCAN+rVV10 had the right sign in 3, and was off by 0.45 eV (55%) on average. One reference was measured in supercritical CO₂, and one is our slope through two measured rates. No barrier of a metal precursor, or on a nitride, was checked. As a rough test of energies, one molecule's ligand exchanges in r²SCAN+rVV10 released this share of a whole cycle's measured heat, which includes the film's condensation: 72% for Al₂O₃. RPBE has no dispersion term, so can put a state that dispersion binds, as it does a large adsorbed molecule, far too high. The methods' agreement is therefore also counted without it. A value “on a cluster” is a hybrid's on the slab, corrected to the named method on a cluster that is cut from it, and so isn't independent of that hybrid's."}], "members": [{"member": "Hf", "note": "Its own record lists a doubt. Its saddle is very loose, or another motion's.", "r²SCAN+rVV10": 0.66, "HSE06-D3(BJ)": 0.63, "rev-vdW-DF2": 0.63, "RPBE": 0.77, "ωB97M-V": 0.66}, {"member": "Si", "r²SCAN+rVV10": -0.16, "CCSD(T) on a cluster": 0.01, "HSE06-D3(BJ)": -0.11, "rev-vdW-DF2": -0.08, "RPBE": 0.31, "ωB97M-V": -0.03}, {"member": "V", "note": "Its own record lists a doubt.", "r²SCAN+rVV10": 0.38, "CCSD(T) on a cluster": 0.54, "HSE06-D3(BJ)": 0.4, "rev-vdW-DF2": 0.4, "RPBE": 0.77, "ωB97M-V on a cluster": 0.53}, {"member": "Zr", "r²SCAN+rVV10": 0.63, "HSE06-D3(BJ)": 0.66, "rev-vdW-DF2": 0.63, "RPBE": 0.98, "ωB97M-V": 0.74}], "agreement": {"margin": 0.03, "all methods but RPBE and CCSD(T) on a cluster and ωB97M-V on a cluster": {"on_each_member's_sign": {"agree": 3, "disagree": 0, "too_close_to_tell": 1}, "on_each_pair's_order": {"agree": 5, "disagree": 0, "too_close_to_tell": 1}}, "all methods": {"on_each_member's_sign": {"agree": 3, "disagree": 1}, "on_each_pair's_order": {"agree": 4, "disagree": 0, "too_close_to_tell": 2}}, "HSE06-D3(BJ) against r²SCAN+rVV10": {"on_each_member's_sign": {"agree": 4, "disagree": 0}, "on_each_pair's_order": {"agree": 5, "disagree": 0, "too_close_to_tell": 1}, "mean_difference": 0.0175, "mean_absolute_difference_as_percent_of_the_mean_size": 7.1, "mean_absolute_difference_in_changes_between_members_as_percent_of_their_mean_size": 9.2}, "rev-vdW-DF2 against r²SCAN+rVV10": {"on_each_member's_sign": {"agree": 4, "disagree": 0}, "on_each_pair's_order": {"agree": 5, "disagree": 0, "too_close_to_tell": 1}, "mean_difference": 0.0175, "mean_absolute_difference_as_percent_of_the_mean_size": 7.1, "mean_absolute_difference_in_changes_between_members_as_percent_of_their_mean_size": 12.9}, "ωB97M-V against r²SCAN+rVV10": {"on_each_member's_sign": {"agree": 2, "disagree": 0, "too_close_to_tell": 1}, "on_each_pair's_order": {"agree": 2, "disagree": 0, "too_close_to_tell": 1}, "mean_difference": 0.08, "mean_absolute_difference_as_percent_of_the_mean_size": 16.6, "mean_absolute_difference_in_changes_between_members_as_percent_of_their_mean_size": 15.9}, "RPBE against r²SCAN+rVV10": {"on_each_member's_sign": {"agree": 3, "disagree": 1}, "on_each_pair's_order": {"agree": 4, "disagree": 0, "too_close_to_tell": 2}, "mean_difference": 0.33, "mean_absolute_difference_as_percent_of_the_mean_size": 72.1, "mean_absolute_difference_in_changes_between_members_as_percent_of_their_mean_size": 41.3}, "CCSD(T) on a cluster against r²SCAN+rVV10": {"on_each_member's_sign": {"agree": 1, "disagree": 0, "too_close_to_tell": 1}, "on_each_pair's_order": {"agree": 1, "disagree": 0}, "mean_difference": 0.165, "mean_absolute_difference_as_percent_of_the_mean_size": 61.1, "mean_absolute_difference_in_changes_between_members_as_percent_of_their_mean_size": 1.9}}}, {"quantity": "the adsorption energy, in eV", "methods_and_checks": [{"for": ["Hf", "Zr"], "about": "Plane-wave PAW DFT on slabs in the DFT code, with no zero-point terms. A learned potential proposed the structures, r²SCAN+rVV10 converged them, and any other method is a single point on those. This sort of step missed our check against measurements. Against 4 measured apparent activation energies, of silanes with silica's OH and of water with Al–CH₃, with zero-point terms added, r²SCAN+rVV10 was off by 0.27 eV on average (31% of their mean size), and too low in 2. On the same structures the error was 0.26 eV (30%) in HSE06-D3(BJ), 0.28 eV (33%) in rev-vdW-DF2, 0.48 eV (56%) in RPBE. Of 5 differences over 0.3 eV between those cases, r²SCAN+rVV10 had the right sign in 3, and was off by 0.45 eV (55%) on average. One reference was measured in supercritical CO₂, and one is our slope through two measured rates. No barrier of a metal precursor, or on a nitride, was checked. As a rough test of energies, one molecule's ligand exchanges in r²SCAN+rVV10 released this share of a whole cycle's measured heat, which includes the film's condensation: 72% for Al₂O₃. RPBE has no dispersion term, so can put a state that dispersion binds, as it does a large adsorbed molecule, far too high. The methods' agreement is therefore also counted without it."}, {"for": ["Si", "V"], "about": "Plane-wave PAW DFT on slabs in the DFT code, with no zero-point terms. A learned potential proposed the structures, r²SCAN+rVV10 converged them, and any other method is a single point on those. This sort of step missed our check against measurements. Against 4 measured apparent activation energies, of silanes with silica's OH and of water with Al–CH₃, with zero-point terms added, r²SCAN+rVV10 was off by 0.27 eV on average (31% of their mean size), and too low in 2. On the same structures the error was 0.26 eV (30%) in HSE06-D3(BJ), 0.28 eV (33%) in rev-vdW-DF2, 0.48 eV (56%) in RPBE. Of 5 differences over 0.3 eV between those cases, r²SCAN+rVV10 had the right sign in 3, and was off by 0.45 eV (55%) on average. One reference was measured in supercritical CO₂, and one is our slope through two measured rates. No barrier of a metal precursor, or on a nitride, was checked. As a rough test of energies, one molecule's ligand exchanges in r²SCAN+rVV10 released this share of a whole cycle's measured heat, which includes the film's condensation: 72% for Al₂O₃. RPBE has no dispersion term, so can put a state that dispersion binds, as it does a large adsorbed molecule, far too high. The methods' agreement is therefore also counted without it. A value “on a cluster” is a hybrid's on the slab, corrected to the named method on a cluster that is cut from it, and so isn't independent of that hybrid's."}], "members": [{"member": "Hf", "note": "Its own record lists a doubt.", "r²SCAN+rVV10": -1.25, "HSE06-D3(BJ)": -1.22, "rev-vdW-DF2": -1.15, "RPBE": -0.74, "ωB97M-V": -1.25}, {"member": "Si", "r²SCAN+rVV10": -0.74, "CCSD(T) on a cluster": -0.61, "HSE06-D3(BJ)": -0.72, "rev-vdW-DF2": -0.65, "RPBE": -0.11, "ωB97M-V": -0.67}, {"member": "V", "note": "Its own record lists a doubt. In its adsorbed state a bond of the surface's own has already changed.", "r²SCAN+rVV10": -1.31, "CCSD(T) on a cluster": -1.32, "HSE06-D3(BJ)": -1.37, "rev-vdW-DF2": -1.26, "RPBE": -1.03, "ωB97M-V on a cluster": -1.32}, {"member": "Zr", "r²SCAN+rVV10": -1.21, "HSE06-D3(BJ)": -1.18, "rev-vdW-DF2": -1.12, "RPBE": -0.71, "ωB97M-V": -1.21}], "agreement": {"margin": 0.03, "all methods but RPBE and CCSD(T) on a cluster and ωB97M-V on a cluster": {"on_each_member's_sign": {"agree": 4, "disagree": 0}, "on_each_pair's_order": {"agree": 5, "disagree": 0, "too_close_to_tell": 1}}, "all methods": {"on_each_member's_sign": {"agree": 4, "disagree": 0}, "on_each_pair's_order": {"agree": 5, "disagree": 0, "too_close_to_tell": 1}}, "HSE06-D3(BJ) against r²SCAN+rVV10": {"on_each_member's_sign": {"agree": 4, "disagree": 0}, "on_each_pair's_order": {"agree": 6, "disagree": 0}, "mean_difference": 0.005, "mean_absolute_difference_as_percent_of_the_mean_size": 3.1, "mean_absolute_difference_in_changes_between_members_as_percent_of_their_mean_size": 16.0}, "rev-vdW-DF2 against r²SCAN+rVV10": {"on_each_member's_sign": {"agree": 4, "disagree": 0}, "on_each_pair's_order": {"agree": 5, "disagree": 0, "too_close_to_tell": 1}, "mean_difference": 0.0825, "mean_absolute_difference_as_percent_of_the_mean_size": 7.3, "mean_absolute_difference_in_changes_between_members_as_percent_of_their_mean_size": 8.6}, "ωB97M-V against r²SCAN+rVV10": {"on_each_member's_sign": {"agree": 3, "disagree": 0}, "on_each_pair's_order": {"agree": 3, "disagree": 0}, "mean_difference": 0.0233, "mean_absolute_difference_as_percent_of_the_mean_size": 2.2, "mean_absolute_difference_in_changes_between_members_as_percent_of_their_mean_size": 13.7}, "RPBE against r²SCAN+rVV10": {"on_each_member's_sign": {"agree": 4, "disagree": 0}, "on_each_pair's_order": {"agree": 5, "disagree": 0, "too_close_to_tell": 1}, "mean_difference": 0.48, "mean_absolute_difference_as_percent_of_the_mean_size": 42.6, "mean_absolute_difference_in_changes_between_members_as_percent_of_their_mean_size": 60.6}, "CCSD(T) on a cluster against r²SCAN+rVV10": {"on_each_member's_sign": {"agree": 2, "disagree": 0}, "on_each_pair's_order": {"agree": 1, "disagree": 0}, "mean_difference": 0.06, "mean_absolute_difference_as_percent_of_the_mean_size": 6.8, "mean_absolute_difference_in_changes_between_members_as_percent_of_their_mean_size": 24.6}}}, {"quantity": "the reaction energy, in eV", "methods_and_checks": [{"for": ["Hf", "Zr"], "about": "Plane-wave PAW DFT on slabs in the DFT code, with no zero-point terms. A learned potential proposed the structures, r²SCAN+rVV10 converged them, and any other method is a single point on those. This sort of step missed our check against measurements. Against 4 measured apparent activation energies, of silanes with silica's OH and of water with Al–CH₃, with zero-point terms added, r²SCAN+rVV10 was off by 0.27 eV on average (31% of their mean size), and too low in 2. On the same structures the error was 0.26 eV (30%) in HSE06-D3(BJ), 0.28 eV (33%) in rev-vdW-DF2, 0.48 eV (56%) in RPBE. Of 5 differences over 0.3 eV between those cases, r²SCAN+rVV10 had the right sign in 3, and was off by 0.45 eV (55%) on average. One reference was measured in supercritical CO₂, and one is our slope through two measured rates. No barrier of a metal precursor, or on a nitride, was checked. As a rough test of energies, one molecule's ligand exchanges in r²SCAN+rVV10 released this share of a whole cycle's measured heat, which includes the film's condensation: 72% for Al₂O₃. RPBE has no dispersion term, so can put a state that dispersion binds, as it does a large adsorbed molecule, far too high. The methods' agreement is therefore also counted without it."}, {"for": ["Si", "V"], "about": "Plane-wave PAW DFT on slabs in the DFT code, with no zero-point terms. A learned potential proposed the structures, r²SCAN+rVV10 converged them, and any other method is a single point on those. This sort of step missed our check against measurements. Against 4 measured apparent activation energies, of silanes with silica's OH and of water with Al–CH₃, with zero-point terms added, r²SCAN+rVV10 was off by 0.27 eV on average (31% of their mean size), and too low in 2. On the same structures the error was 0.26 eV (30%) in HSE06-D3(BJ), 0.28 eV (33%) in rev-vdW-DF2, 0.48 eV (56%) in RPBE. Of 5 differences over 0.3 eV between those cases, r²SCAN+rVV10 had the right sign in 3, and was off by 0.45 eV (55%) on average. One reference was measured in supercritical CO₂, and one is our slope through two measured rates. No barrier of a metal precursor, or on a nitride, was checked. As a rough test of energies, one molecule's ligand exchanges in r²SCAN+rVV10 released this share of a whole cycle's measured heat, which includes the film's condensation: 72% for Al₂O₃. RPBE has no dispersion term, so can put a state that dispersion binds, as it does a large adsorbed molecule, far too high. The methods' agreement is therefore also counted without it. A value “on a cluster” is a hybrid's on the slab, corrected to the named method on a cluster that is cut from it, and so isn't independent of that hybrid's."}], "members": [{"member": "Hf", "note": "Its own record lists a doubt.", "r²SCAN+rVV10": 0.82, "HSE06-D3(BJ)": 0.83, "rev-vdW-DF2": 0.77, "RPBE": 0.73, "ωB97M-V": 0.82}, {"member": "Si", "r²SCAN+rVV10": -0.05, "HSE06-D3(BJ)": -0.03, "rev-vdW-DF2": -0.06, "RPBE": 0.06, "ωB97M-V": -0.05}, {"member": "V", "note": "Its own record lists a doubt.", "r²SCAN+rVV10": 0.37, "HSE06-D3(BJ)": 0.28, "rev-vdW-DF2": 0.29, "RPBE": 0.08}, {"member": "Zr", "r²SCAN+rVV10": 0.88, "HSE06-D3(BJ)": 0.87, "rev-vdW-DF2": 0.82, "RPBE": 0.78, "ωB97M-V": 0.86}], "agreement": {"margin": 0.03, "all methods but RPBE": {"on_each_member's_sign": {"agree": 3, "disagree": 0, "too_close_to_tell": 1}, "on_each_pair's_order": {"agree": 6, "disagree": 0}}, "all methods": {"on_each_member's_sign": {"agree": 3, "disagree": 1}, "on_each_pair's_order": {"agree": 5, "disagree": 0, "too_close_to_tell": 1}}, "HSE06-D3(BJ) against r²SCAN+rVV10": {"on_each_member's_sign": {"agree": 3, "disagree": 0, "too_close_to_tell": 1}, "on_each_pair's_order": {"agree": 6, "disagree": 0}, "mean_difference": -0.0175, "mean_absolute_difference_as_percent_of_the_mean_size": 6.1, "mean_absolute_difference_in_changes_between_members_as_percent_of_their_mean_size": 10.8}, "rev-vdW-DF2 against r²SCAN+rVV10": {"on_each_member's_sign": {"agree": 4, "disagree": 0}, "on_each_pair's_order": {"agree": 6, "disagree": 0}, "mean_difference": -0.05, "mean_absolute_difference_as_percent_of_the_mean_size": 9.4, "mean_absolute_difference_in_changes_between_members_as_percent_of_their_mean_size": 6.8}, "ωB97M-V against r²SCAN+rVV10": {"on_each_member's_sign": {"agree": 3, "disagree": 0}, "on_each_pair's_order": {"agree": 3, "disagree": 0}, "mean_difference": -0.00667, "mean_absolute_difference_as_percent_of_the_mean_size": 1.1, "mean_absolute_difference_in_changes_between_members_as_percent_of_their_mean_size": 2.2}, "RPBE against r²SCAN+rVV10": {"on_each_member's_sign": {"agree": 3, "disagree": 1}, "on_each_pair's_order": {"agree": 5, "disagree": 0, "too_close_to_tell": 1}, "mean_difference": -0.0925, "mean_absolute_difference_as_percent_of_the_mean_size": 27.8, "mean_absolute_difference_in_changes_between_members_as_percent_of_their_mean_size": 37.3}}}]}